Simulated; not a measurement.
{"formula": "NaBaEuSi3O9", "space_group": "P2_12_12_1", "property": "band gap", "method": {"name": "HSE06, without phonons or spin–orbit coupling", "program": "dft", "known_error": "We have no test on trivalent europium, whose empty 4f level may set the gap, and in our tests on three chalcogenides of divalent europium, whose gaps start from 4f levels, HSE06 was 1 to 1.5 eV narrower than the measured gap."}, "notes": ["HSE06 with spin–orbit coupling isn't set up here for magnets.", "Spin–orbit coupling, which is left out, splits a partly filled f shell, and may change this gap markedly.", "Coordinates of k are in the reciprocal axes of the conventional cell.", "The remaining notes are on the crystal's structure and ground state.", "r²SCAN puts Eu's filled 4f levels too high, which narrows the gap of a compound of divalent Eu or closes it, and its volume can be 5% too small. It also binds trivalent Eu too weakly, by about 0.6 eV for each Eu atom beyond its usual error, in our test against measurement.", "r²SCAN can choose the wrong magnetic order, or give one to a crystal that really has none."], "caution": "The crystal's structure or ground state is in some doubt; see the notes after the results.", "values": {"band_gap_eV": 3.76, "gap_type": "direct", "valence_top_at": "zone-boundary point k = (0.5, 0, 0.5)", "conduction_bottom_at": "zone-boundary point k = (0.5, 0, 0.5)", "least_direct_gap_eV": 3.76, "band_gap_with_spin_orbit_eV": null}, "structure": {"cell": {"a": 5.662, "b": 11.47, "c": 12.515}, "sites": [["Na", "4a", 0.0684, 0.2146, 0.1072], ["Ba", "4a", 0.1028, 0.8832, 0.0811], ["Eu", "4a", 0.1147, 0.5301, 0.1388], ["Si", "4a", 0.0963, 0.1506, 0.8588], ["Si", "4a", 0.1025, 0.8022, 0.812], ["Si", "4a", 0.1018, 0.412, 0.8776], ["O", "4a", 0.0129, 0.5039, 0.964], ["O", "4a", 0.0347, 0.5571, 0.5679], ["O", "4a", 0.0878, 0.6786, 0.7424], ["O", "4a", 0.1051, 0.9024, 0.7158], ["O", "4a", 0.1099, 0.2768, 0.9275], ["O", "4a", 0.1285, 0.3126, 0.6143], ["O", "4a", 0.1399, 0.8771, 0.3184], ["O", "4a", 0.1488, 0.5609, 0.3216], ["O", "4a", 0.156, 0.1859, 0.377]], "relaxed_in": "r²SCAN", "starting_structure": "a measured one from the Crystallography Open Database"}, "ground_state": {"method": "r²SCAN", "program": "dft", "energy_above_hull_meV_per_atom": 0, "band_gap_eV": 0.77, "magnetic_order": "ferromagnetic", "kind_of_order_is_decided_in_this_method": false}, "notes_on_the_results": {"notes": ["Both edges belong to the majority spin.", "The conduction bands are as low at the zone-boundary point k = (0.5, 0, 0), to within 0.01 eV.", "The remaining notes are on the crystal's structure and ground state.", "Its Eu has a moment of about 6 μB, which marks it as trivalent, or nearly so. The real trivalent ion has no moment in its ground state, since its orbital moment, which is left out here, cancels its spin. r²SCAN also puts its one empty majority-spin 4f level at or just above the Fermi level, which closes any real gap or makes it far too narrow.", "The magnetic order is undecided, since the lowest states are too close to rank with confidence."]}, "run_times": {"this_property": ["HSE06 single point with band energies (60 atoms, 8 k-points, bands at 5 k-points, spin-polarised): 2.5 min on 32 vCPUs (AMD EPYC)."]}}